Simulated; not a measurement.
{"material": "amorphous Ti₅₉Si₄₁ oxide", "family": "optical oxide films and glasses", "design": {"base": "Ti", "second": "Si", "second_percent": 41, "third": null, "third_percent": 0, "fourth": null, "fourth_percent": 0}, "nominal_atomic_percent": {"O": 66.67, "Si": 13.67, "Ti": 19.67}, "method": "One cell of this glass, which learned potentials quenched from the melt and DFT then relaxed. One cell's values scatter about the glass's. Springs kept the hot anions from pairing. So fast a quench leaves more disorder than a real glass has, and the composition may really crystallise or unmix. VASP then calculated the cells in r²SCAN+rVV10 at one k-point, without spin. A cell counts as relaxed if no force is over 0.15 eV/Å. A learned potential proposes how the ions follow a strain or a field, and directions in which it slides are pinned. That can leave one cell's modulus a fifth too high. The moduli are Voigt's averages, an upper bound. Neighbours are counted within 1.32 times the cation's usual distance to its three nearest anions, and their means are over the cations. The mean bond length averages each kind of bond's median. The formation energy is from the elements' crystals and molecules, whose runs had their own cutoff and k-meshes, with no correction. The electrons' responses are plain r²SCAN's. The spectrum is of independent electrons on a finer mesh, with the empty bands raised by HSE06's shift. Tauc's line is fitted where α is 30,000 to 200,000 per cm, and no gap is given where it ends well below the cells' lowest transitions. The index is at 633 nm, from ε∞ in a finite field, with that spectrum's dispersion.", "check_against_measurements": {"summary": "Against measurements on dense films and bulk glasses of oxides and oxynitrides, this method's mean error, and its root-mean-square error in a change, were: density 1% low and 5% (45 cases); Young's modulus 18% low and 21% (29 cases); index 1% high and 3% (34 cases); dielectric constant κ 3% low and 37% (76 cases); Tauc gap 13% low and 23% (31 cases, and 1 with no value). Over amorphous materials of all sorts, they were 1% high and 2% for 50 bond lengths, and 1% high and 13% for 53 coordination numbers. No formation energy or thermal conductivity was compared.", "properties": {"density": {"bar": "met", "least_change_taken_as_resolved": "12%"}, "Young's modulus": {"bar": "missed, with an error in a change of 21% (23% among films), against a bar of 11% and 64% for predicting no change", "least_change_taken_as_resolved": "26%"}, "refractive index": {"bar": "missed, with an error in a change of 4.1% among films, against a bar of 3.5% and 19% for predicting no change", "least_change_taken_as_resolved": "7%"}, "dielectric constant κ": {"bar": "missed, with an error in a change of 37% (45% among films), against a bar of 15% and 90% for predicting no change", "least_change_taken_as_resolved": "57%"}, "Tauc gap": {"bar": "missed, with an error in a change of 23%, against a bar of 9% and 39% for predicting no change", "least_change_taken_as_resolved": "26%"}, "mean bond length": {"bar": "missed, with an error in a change of 2.7% among films, against a bar of 2% and 22% for predicting no change", "least_change_taken_as_resolved": "4%"}, "mean coordination number": {"bar": "missed, with an error in a change of 13% (15% among films), against a bar of 10% and 69% for predicting no change", "least_change_taken_as_resolved": "17%"}}}, "atoms_in_the_cell": {"O": 68, "Si": 14, "Ti": 20}, "density_g_per_cm3": 2.956, "youngs_modulus_gpa": 77.824, "mean_coordination": 4.588, "mean_bond_length_angstrom": 1.781, "formation_energy_ev_per_atom": -3.119, "static_dielectric_constant": 10.417, "refractive_index": 1.903, "tauc_gap_ev": 4.534, "bulk_modulus_gpa": 50.123, "shear_modulus_gpa": 31.35, "electronic_dielectric_constant": 3.474, "hse06_gap_between_levels_at_gamma_ev": 4.519, "failures": [], "structure_from_the_learned_potential": {"cubic_cell_side_angstrom": 11.081, "positions_angstrom": {"O": [[2.859, 5.819, 1.606], [9.695, 1.35, 8.381], [8.766, 10.534, 2.538], [10.858, 10.841, 6.204], [2.182, 0.194, 1.155], [1.448, 5.649, 6.707], [6.688, 0.806, 1.454], [7.724, 3.504, 8.032], [10.418, 8.79, 10.526], [0.453, 8.098, 6.975], [8.894, 1.925, 1.409], [4.518, 3.906, 0.069], [1.813, 7.987, 9.304], [2.662, 9.691, 6.052], [6.057, 0.122, 4.4], [9.699, 3.68, 10.32], [5.297, 6.603, 9.48], [2.984, 11.08, 3.702], [10.711, 6.279, 4.173], [5.009, 10.03, 2.274], [0.774, 10.499, 8.908], [9.54, 9.24, 8.055], [0.156, 6.628, 1.777], [0.553, 4.133, 8.653], [0.51, 3.415, 6.006], [0.881, 4.227, 0.273], [7.241, 5.411, 5.923], [1.817, 7.487, 4.834], [5.087, 6.052, 4.515], [4.902, 4.764, 6.763], [7.826, 6.572, 8.357], [7.769, 5.774, 3.352], [6.613, 0.977, 9.011], [5.369, 10.608, 6.837], [4.449, 1.317, 0.86], [5.726, 7.396, 6.71], [8.524, 10.799, 10.993], [1.236, 2.15, 3.876], [3.827, 2.922, 8.074], [7.141, 3.56, 0.322], [9.172, 7.9, 2.307], [5.414, 10.233, 10.784], [2.497, 2.132, 10.235], [10.61, 6.192, 10.052], [2.831, 5.619, 9.887], [2.552, 2.891, 1.558], [8.142, 7.911, 10.775], [3.168, 7.415, 7.126], [9.946, 5.206, 6.966], [8.895, 5.645, 0.941], [2.723, 8.021, 2.688], [3.621, 7.955, 0.14], [6.988, 8.866, 3.517], [0.221, 1.611, 1.759], [3.819, 0.396, 8.892], [5.632, 3.95, 2.605], [10.076, 4.08, 2.429], [7.042, 9.367, 8.838], [7.564, 0.993, 6.406], [0.846, 9.919, 3.523], [9.226, 8.998, 4.761], [1.678, 1.621, 7.741], [3.095, 3.362, 5.481], [1.53, 4.583, 3.667], [5.212, 6.937, 1.941], [5.279, 2.129, 6.026], [4.585, 8.975, 4.641], [4.578, 8.87, 8.524]], "Si": [[8.315, 0.453, 1.338], [2.957, 1.729, 8.713], [1.638, 3.401, 4.83], [0.328, 4.584, 7.113], [11.005, 4.616, 10.071], [2.809, 1.563, 0.643], [4.284, 3.288, 6.573], [3.664, 7.276, 1.593], [5.675, 9.769, 3.738], [8.587, 9.072, 3.255], [5.36, 11.013, 1.065], [5.707, 5.924, 5.987], [1.734, 7.197, 6.425], [6.043, 0.704, 5.914]], "Ti": [[10.134, 9.236, 6.31], [3.548, 7.328, 9.534], [4.197, 8.968, 6.611], [0.675, 3.202, 2.179], [5.645, 3.011, 1.074], [5.438, 10.633, 8.981], [8.214, 5.121, 7.4], [7.94, 1.726, 8.043], [9.748, 7.172, 0.349], [9.525, 5.953, 2.864], [1.237, 6.468, 3.221], [6.01, 5.7, 3.009], [1.392, 0.412, 2.872], [8.872, 3.676, 0.828], [2.81, 4.581, 0.223], [8.619, 9.372, 9.886], [2.547, 9.382, 4.185], [0.325, 8.758, 8.958], [0.167, 0.648, 7.776], [6.343, 7.622, 8.53]]}}, "structure_relaxed_by_dft": {"cubic_cell_side_angstrom": 11.106, "positions_angstrom": {"O": [[2.901, 5.81, 1.6], [9.708, 1.385, 8.41], [8.779, 10.56, 2.532], [10.894, 10.897, 6.233], [2.166, 0.2, 1.159], [1.4, 5.706, 6.749], [6.703, 0.804, 1.418], [7.658, 3.493, 8.076], [10.463, 8.797, 10.54], [0.466, 8.177, 6.985], [8.901, 1.953, 1.429], [4.513, 3.88, 0.015], [1.839, 8.071, 9.264], [2.685, 9.703, 6.036], [6.07, 0.107, 4.425], [9.726, 3.687, 10.346], [5.275, 6.624, 9.518], [2.99, 11.097, 3.683], [10.738, 6.285, 4.162], [5.033, 10.062, 2.281], [0.764, 10.583, 8.986], [9.565, 9.296, 8.083], [0.189, 6.654, 1.762], [0.591, 4.128, 8.69], [0.521, 3.447, 6.023], [0.899, 4.223, 0.28], [7.302, 5.446, 5.955], [1.805, 7.509, 4.838], [5.139, 6.044, 4.494], [4.955, 4.755, 6.746], [7.816, 6.567, 8.433], [7.768, 5.746, 3.33], [6.638, 0.937, 9.053], [5.41, 10.586, 6.864], [4.448, 1.308, 0.85], [5.74, 7.402, 6.713], [8.578, 10.844, 11.013], [1.25, 2.15, 3.895], [3.815, 2.958, 8.094], [7.155, 3.593, 0.284], [9.214, 7.907, 2.352], [5.405, 10.237, 10.805], [2.489, 2.12, 10.247], [10.665, 6.195, 10.098], [2.792, 5.654, 9.917], [2.558, 2.893, 1.553], [8.204, 7.949, 10.892], [3.182, 7.422, 7.11], [9.945, 5.176, 7.059], [8.948, 5.666, 0.943], [2.731, 8.036, 2.688], [3.58, 7.974, 0.134], [7.017, 8.881, 3.532], [0.213, 1.634, 1.783], [3.846, 0.419, 8.882], [5.621, 3.947, 2.553], [10.11, 4.104, 2.419], [7.054, 9.338, 8.9], [7.579, 0.985, 6.449], [0.844, 9.945, 3.528], [9.266, 9.06, 4.774], [1.678, 1.626, 7.746], [3.109, 3.376, 5.494], [1.538, 4.588, 3.681], [5.224, 6.98, 1.929], [5.262, 2.091, 6.067], [4.598, 8.981, 4.637], [4.58, 8.883, 8.525]], "Si": [[8.335, 0.47, 1.335], [2.96, 1.744, 8.722], [1.65, 3.406, 4.847], [0.327, 4.593, 7.157], [11.048, 4.612, 10.104], [2.809, 1.564, 0.636], [4.299, 3.29, 6.59], [3.666, 7.29, 1.586], [5.696, 9.782, 3.744], [8.614, 9.104, 3.267], [5.366, 11.036, 1.056], [5.754, 5.928, 5.977], [1.724, 7.239, 6.439], [6.06, 0.683, 5.945]], "Ti": [[10.153, 9.302, 6.336], [3.523, 7.336, 9.553], [4.221, 8.97, 6.604], [0.682, 3.22, 2.185], [5.66, 3.014, 1.027], [5.437, 10.626, 8.999], [8.206, 5.109, 7.473], [7.94, 1.72, 8.088], [9.854, 7.195, 0.381], [9.514, 5.948, 2.859], [1.223, 6.472, 3.247], [6.007, 5.698, 2.96], [1.398, 0.419, 2.883], [8.882, 3.7, 0.821], [2.822, 4.585, 0.216], [8.629, 9.377, 9.948], [2.546, 9.397, 4.17], [0.333, 8.845, 8.976], [0.151, 0.676, 7.815], [6.333, 7.622, 8.549]]}}, "run_times": ["melt and quench on the learned potential PET-MAD-S 1.6 (with VASP's single points, to correct its pressure), 6 runs (99 to 102 atoms): 6,493 to 9,279 s each on 4 vCPUs (AMD EPYC).", "r²SCAN+rVV10 relaxation in VASP, 6 runs (99 to 102 atoms): 266 to 2,170 s each on 16 vCPUs (AMD EPYC, Intel Xeon).", "r²SCAN response to a field in VASP, 4 runs (102 atoms): 2,066 to 2,702 s each on 16 vCPUs (AMD EPYC).", "r²SCAN response to a field in VASP (again, by damped steps, as the Born charges had missed their sum rule), 3 runs (102 atoms): 1,413 to 3,300 s each on 16 vCPUs (AMD EPYC, Intel Xeon).", "r²SCAN+rVV10 force constants in VASP, 4 runs (102 atoms): 668 to 1,151 s each on 16 vCPUs (AMD EPYC, Intel Xeon).", "r²SCAN+rVV10 elastic constants in VASP, 6 runs (99 to 102 atoms): 997 to 2,091 s each on 16 vCPUs (AMD EPYC, Intel Xeon).", "HSE06 levels in VASP, 4 runs (102 atoms): 197 to 332 s each on 16 vCPUs (AMD EPYC, Intel Xeon).", "r²SCAN optical spectrum in VASP, 4 runs (102 atoms): 674 to 957 s each on 16 vCPUs (AMD EPYC)."]}